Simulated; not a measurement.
{"formula": "Ca3Be2(HPO4)2(PO4)2·4H2O", "space_group": "P2_1/c", "property": "band gap", "method": {"name": "HSE06, without phonons or spin–orbit coupling, but for the values that name the coupling", "program": "dft"}, "structure": {"cell": {"a": 7.042, "b": 15.016, "c": 7.323, "beta": 96.23}, "sites": [["Ca", "2a", 0, 0, 0], ["Ca", "4e", 0.045, 0.1965, 0.3601], ["Be", "4e", 0.4483, 0.7094, 0.1275], ["H", "4e", 0.1703, 0.5169, 0.144], ["H", "4e", 0.2669, 0.0225, 0.3707], ["H", "4e", 0.2753, 0.5836, 0.2791], ["H", "4e", 0.3726, 0.0839, 0.521], ["H", "4e", 0.4721, 0.562, 0.6246], ["P", "4e", 0.2341, 0.6516, 0.7911], ["P", "4e", 0.3518, 0.1514, 0.0237], ["O", "4e", 0.0359, 0.6722, 0.8468], ["O", "4e", 0.1464, 0.5626, 0.2353], ["O", "4e", 0.1488, 0.1404, 0.0729], ["O", "4e", 0.2459, 0.0625, 0.4727], ["O", "4e", 0.2433, 0.562, 0.6895], ["O", "4e", 0.2713, 0.7278, 0.6561], ["O", "4e", 0.3578, 0.2379, 0.9118], ["O", "4e", 0.3899, 0.6461, 0.9549], ["O", "4e", 0.3918, 0.0702, 0.8973], ["O", "4e", 0.4967, 0.6483, 0.311]], "relaxed_in": "r²SCAN", "starting_structure": "a calculated one from the Materials Project"}, "values": {"band_gap_eV": 7.24, "gap_type": "direct", "valence_top_at": "Γ", "conduction_bottom_at": "Γ", "least_direct_gap_eV": 7.24, "band_gap_with_spin_orbit_eV": 7.24}, "ground_state": {"method": "r²SCAN", "program": "dft", "energy_above_hull_meV_per_atom": 0, "band_gap_eV": 6.06, "magnetic_order": "none"}, "notes_on_the_results": {"notes": ["Spin–orbit coupling doesn't change the gap in r²SCAN on this structure, and so is taken not to change HSE06's."], "on_the_method": {"known_error": "In our tests on 19 crystals other than halides to which it gave over 6 eV, HSE06 missed the measured gap, mostly an edge of absorption, by 0.65 eV on average, and was usually too narrow."}}, "run_times": {"this_property": ["HSE06 single point with band energies (78 atoms, 8 k-points, bands at 4 k-points): 52 s on 32 vCPUs (Intel Xeon).", "r²SCAN+SOC single point with band energies (78 atoms, 16 k-points, with a search for the band edges over many further k-points): 67 s on 16 vCPUs (Intel Xeon).", "Together these used 46 vCPU-minutes.", "Of these, the runs added for a study of the band edges with spin–orbit coupling (methods run: r²SCAN+SOC) used 18 vCPU-minutes.", "A calculation may also rest on runs that weren't added for it."]}}